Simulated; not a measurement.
{"formula": "TmCuSn", "space_group": "P6_3/mmc", "property": "surface energy and work function", "of": {"face": "(2 1 -3 0)", "termination": "half a plane of Tm, with CuSn at 0.48 Å beneath it as cut"}, "method": {"name": "r²SCAN on a slab", "program": "our DFT code", "known_error": "In our r²SCAN tests, work functions were 0.2 eV too low on average and up to 0.7 (37 faces of 16 crystals), and five elements' mean surface energies within 21% of measurement; compounds' are untested."}, "notes": ["The surface stress is rough: in our test on one face of a metal, it went from 0.8 to 1.9 N/m with the mesh and the thickness.", "The cut leaves half of one plane on each side, and a face that ends in a whole plane can have very different values.", "The cut breaks 16.3 Tm–Cu (3.15 Å), 16.3 Tm–Sn (3.15 Å), 7.0 Cu–Sn (2.57 Å) and 2.3 Tm–Tm (3.66 Å) bonds per nm², for the two new faces together.", "The slab is bare and stoichiometric. A learned potential (PET-OMat) chose its cut and starting positions, from which r²SCAN relaxed it, with its middle held. A reconstruction may have been missed, and no other thickness was tried.", "The values leave out spin–orbit coupling.", "The remaining notes are on the crystal's structure and ground state.", "A real form can lie above another if it is made at high pressure or temperature. DFT can also misrank two forms, as r²SCAN puts rutile above anatase, and hcp Co above bcc.", "Tm is calculated as trivalent, with its 4f electrons held in the core, so their moment and levels are left out. Its PAW file is pslibrary's, regenerated with an added f projector that was set by agreement with VASP.", "The ground state's values with spin–orbit coupling are our DFT code's without it, plus the changes that VASP finds in r²SCAN, since our DFT code can't add it with our PAW files that hold 4f electrons in the core."], "caution": "Some of these results are doubtful; see the notes after them.", "values": {"surface_energy_J_per_m2": 1.42, "work_function_eV": 3.63, "tensile_surface_stress_averaged_over_directions_N_per_m": 0.8, "outer_atoms_move_out_from_slab_middle_A": {"Tm": -0.36}}, "structure": {"cell": {"a": 4.448, "c": 7.311}, "sites": [["Tm", "2a", 0, 0, 0], ["Cu", "2c", "1/3", "2/3", 0.25], ["Sn", "2d", "1/3", "2/3", 0.75]], "relaxed_in": "r²SCAN", "starting_structure": "a calculated one from the Materials Project", "slab": {"atoms": 42, "thickness_A": 10.2, "surface_cell": {"a": 7.31, "b": 11.77, "gamma": 90.0}}}, "ground_state": {"method": "r²SCAN", "program": "our DFT code", "energy_above_hull_meV_per_atom": 87, "magnetic_order_without_4f_moments": "none"}, "notes_on_the_results": {"notes": ["Relaxing forms new Cu–Sn bonds of 2.69 Å in place of severed ones.", "Relaxed in a learned potential, the crystal itself gains a little by distorting, which may have lowered this surface energy by up to 0.14 J/m².", "Another cut of this face gives 1.48 J/m².", "The remaining notes are on the crystal's structure and ground state.", "The crystal lies 87 meV per atom above another structure of this formula, one built by analogy with a form of TmAuSn, in space group F-43m."]}, "run_times": {"this_property": ["The learned potential PET-OMat, first guess at the structure, which DFT may not use (6 atoms): 8 s on 4 vCPUs (AMD EPYC).", "The learned potential PET-OMat, screening and relaxations of candidate slabs, 2 runs (at most 112 atoms): 2.5 min (1 face) and 4.0 min (13 faces) on 16 vCPUs (AMD EPYC).", "Our DFT code, r²SCAN relaxation in a fixed cell, 2 runs (42 atoms, 20 k-points, cell with vacuum): 1.9 min (5 steps) and 4.2 min (6 steps) on 16 vCPUs (Intel Xeon).", "Our DFT code, r²SCAN single point, 3 runs: from 79 s (6 atoms, 1,800 k-points) to 4.2 min (42 atoms, 40 k-points, cell with vacuum) on 16 vCPUs (Intel Xeon), summing to 7.7 min.", "Together these used 5.4 vCPU-hours.", "These runs were for 2 cuts of its faces together."]}}